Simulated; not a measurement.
{"formula": "Rb5ZnO2Te", "space_group": "P4/mmm", "property": "magnetic ground state among collinear orders", "method": {"name": "r²SCAN+rVV10", "program": "dft", "known_error": "On metals with no moment on V to Ni or in an f shell in our tests, it told rightly whether a magnet has a net moment or is an antiferromagnet in 4 of 7, gave moments to 7 of 18 that have no magnetic order, and made weak magnets' moments several times too large. Its competing phases and elements may have used any of our builds. Put on one zero, their energies agreed within 0.13 meV per atom in nine of ten, but about one magnetic run in fifty ended in another state."}, "notes": ["The moments are spins alone, and a site's is that within a sphere whose radius is about 0.4 of its atom's shortest bond.", "The values with spin–orbit coupling rest on a further run, with no atom moved and the spins started along c. All the others leave it out.", "The polarisation is averaged over about 0.1 eV.", "r²SCAN+rVV10 can give a metal moments that are too large, or that the real one lacks, and can choose the wrong order."], "caution": "Some of these results are doubtful; see the notes after them.", "structure": {"cell": {"a": 5.64, "c": 9.414}, "sites": [["Rb", "1a", 0, 0, 0], ["Rb", "4i", 0, 0.5, 0.2679], ["Zn", "1b", 0, 0, 0.5], ["O", "2g", 0, 0, 0.312], ["Te", "1c", 0.5, 0.5, 0]], "relaxed_in": "r²SCAN+rVV10", "starting_structure": "a calculated one from the Alexandria database"}, "values": {"magnetic_order": "ferromagnetic", "kind_of_order_is_decided_in_this_method": false, "net_moment_μB_per_formula_unit": 0.84, "magnetisation_T": 0.033, "site_moments_μB": {"O": 0.03}, "spin_polarisation_at_fermi_level_percent": 10, "with_spin_orbit": {"net_spin_moment_μB_per_formula_unit": 0.84}, "without_it_on_the_same_k_points": {"net_spin_moment_μB_per_formula_unit": 0.83}, "list_of_orders": [{"order": "parallel spins", "energy_meV_per_magnetic_atom": 0}, {"order": "no moments", "energy_meV_per_magnetic_atom": 29}]}, "ground_state": {"method": "r²SCAN+rVV10", "program": "dft", "energy_above_hull_meV_per_atom": 14}, "notes_on_the_results": {"notes": ["By their coarse meshes of k-points, the list's energies can be several meV off.", "The magnetic order is undecided, since no order with opposed spins was tried. The values are for parallel spins.", "This is the lowest state found from two collinear starts. The list's distances and energies, per O or Te atom, are from rougher runs with fewer k-points, on the structure relaxed from parallel spins. With the two compared states relaxed and with the full k-points, the best other state lies 30 meV per O or Te atom higher. Most of the moment lies outside the spheres of the atoms that count as magnetic, so these energies aren't couplings between those atoms' spins.", "It isn't a half-metal: the majority spin has a gap of 0.51 eV, but the Fermi level lies 0.26 eV below it."]}}